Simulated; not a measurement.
{"formula": "Mg2Pd3Zn2", "space_group": "Cmmm", "property": "electric field gradients and quadrupole couplings", "method": {"name": "r²SCAN", "program": "our DFT code", "known_error": "In our tests on 74 crystals, 83 quadrupole couplings of various elements lay typically 10% from the measured ones, and within 25% four times in five, though small ones can be far off."}, "notes": ["The gradients are for atoms at rest. Vzz is the tensor's principal value of largest size. A coupling is the size of eQVzz/h, for the isotope's tabulated quadrupole moment Q (Stone, IAEA, INDC(NDS)-0833, 2021). A site's number counts its element's sites in the structure's order."], "caution": "Some of these results are doubtful; see the notes after them.", "values": {"sites": {"Mg": {"Vzz_1e21_V_per_m2": -0.52, "asymmetry": 0.15, "isotope": "25Mg", "quadrupole_coupling_size_MHz": 2.5, "highest_NQR_line_MHz": 0.747}, "Pd1": {"Vzz_1e21_V_per_m2": 6.97, "asymmetry": 0.25, "isotope": "105Pd", "quadrupole_coupling_size_MHz": 111, "highest_NQR_line_MHz": 33.0}, "Pd2": {"Vzz_1e21_V_per_m2": 4.57, "asymmetry": 0.03, "isotope": "105Pd", "quadrupole_coupling_size_MHz": 72.9, "highest_NQR_line_MHz": 21.9}, "Zn": {"Vzz_1e21_V_per_m2": 2.9, "asymmetry": 0.47, "Vzz_axis": "along c", "isotope": "67Zn", "quadrupole_coupling_size_MHz": 8.54, "highest_NQR_line_MHz": 2.47}}}, "structure": {"cell": {"a": 2.944, "b": 24.69, "c": 2.984}, "sites": [["Mg", "4i", 0, 0.071, 0], ["Pd", "2c", 0.5, 0, 0.5], ["Pd", "4j", 0, 0.357, 0.5], ["Zn", "4i", 0, 0.2065, 0]], "relaxed_in": "r²SCAN", "starting_structure": "a calculated one from the Alexandria database"}, "ground_state": {"method": "r²SCAN", "program": "our DFT code", "energy_above_hull_meV_per_atom": 82, "magnetic_order": "none"}, "notes_on_the_results": {"notes": ["The gradient at Pd1 and Pd2 is what is left of large parts that cancel. In our repeats of gradients over 0.3 × 10²¹ V/m² that passed our other checks, our DFT code's and VASP's sizes differed by over a quarter at 3 of 36 sites of Pd and 12 of 55 of Pt.", "At Mg, Pd1 and Pd2, a coarser mesh of k-points may change the gradient by up to a quarter, or by 0.04 × 10²¹ V/m² where it is small."]}, "run_times": {"this_property": ["Our DFT code, r²SCAN single point with electric field gradients, 2 runs (7 atoms): 17 s (2,625 k-points) and 27 s (4,860 k-points) on 16 vCPUs (AMD EPYC)."]}}